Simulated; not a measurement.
{"formula": "MnH2C6O4S", "space_group": "C2/c", "property": "magnetic ordering temperature, exchange couplings and magnons", "method": {"name": "r²SCAN+rVV10 fit to collinear orders' energies, with a classical Monte Carlo", "program": "The DFT code and UppASD 6.0.2", "known_error": "On insulators in our tests, it came within a quarter of the measured ordering temperature for 8 of 17, and was mostly too high."}, "notes": ["The couplings are from the energies of collinear orders, with the relaxed crystal held. 14 runs were made, in cells of up to 56 atoms. The k-meshes have 16 to 30 points.", "The Curie–Weiss temperature is much rougher than an ordering temperature, and can have the wrong sign where couplings compete.", "A coupling's neighbours are the number of such pairs that an atom of its first site has, on average.", "With the same couplings, quantum spins S would have mean-field and Curie–Weiss temperatures (S + 1)/S times as large as these classical ones.", "For Cr, Mn, Fe and Ni, r²SCAN's couplings are about 1.2 to 2.2 times too strong (judging by Alaei et al., arXiv:2504.15764). Classical spins order too low, which partly hides that in the temperature.", "The remaining notes are on the crystal's structure and ground state.", "Without a U, the gap in r²SCAN+rVV10 of a compound with moments on an open d shell can be several times too narrow.", "r²SCAN+rVV10 can choose the wrong magnetic order, or give one to a crystal that really has none."], "caution": "Some of these results are doubtful; see the notes after them.", "values": {"neel_temperature_K": 24, "mean_field_temperature_K": 52, "curie_weiss_temperature_K": -8.0, "model_keeps_the_order": true, "magnon_bandwidth_meV": 7.7, "fastest_magnon_speed_km_per_s": 2.0, "mean_spins_with_what_they_induce_μB": {"Mn": 5.0}, "chief_couplings": [{"pair": "Mn–Mn", "distance_Å": 3.41, "neighbours": 2, "spins": "parallel", "J_meV": 2.87}, {"pair": "Mn–Mn", "distance_Å": 4.56, "neighbours": 2, "spins": "opposed", "J_meV": -2.09}, {"pair": "Mn–Mn", "distance_Å": 4.59, "neighbours": 2, "spins": "opposed", "J_meV": -1.79}, {"pair": "Mn–Mn", "distance_Å": 6.03, "neighbours": 2, "spins": "opposed", "J_meV": -0.03}, {"pair": "Mn–Mn", "distance_Å": 6.18, "neighbours": 2, "spins": "parallel", "J_meV": 0.0}, {"pair": "Mn–Mn", "distance_Å": 12.09, "neighbours": 2, "spins": "half opposed", "J_meV": 0.0}]}, "structure": {"cell": {"a": 4.562, "b": 26.264, "c": 6.033, "beta": 110.16}, "sites": [["Mn", "4e", 0, 0.2228, 0.25], ["H", "8f", 0.2246, 0.4277, 0.9668], ["C", "8f", 0.071, 0.369, 0.1611], ["C", "8f", 0.1227, 0.4173, 0.0976], ["C", "8f", 0.1399, 0.3248, 0.0345], ["O", "8f", 0.0236, 0.2842, 0.4881], ["O", "8f", 0.1518, 0.1696, 0.0547], ["S", "4e", 0, 0.4624, 0.25]], "relaxed_in": "r²SCAN+rVV10", "starting_structure": "a measured one from the Crystallography Open Database"}, "ground_state": {"method": "r²SCAN+rVV10", "program": "dft", "energy_above_hull_meV_per_atom": 200, "magnetic_order": "antiferromagnetic"}, "notes_on_the_results": {"notes": ["They are fitted to E = −Σ J e·e over pairs of unit vectors, so a positive J favours parallel spins. There are 6 couplings, out to 12.1 Å, which take in those of longer bonds. The fit has no separate term for one bond within that reach. The fit misses the energies by 0.00 meV per spin, where those energies span 10.0 meV per spin.", "All of one atom's couplings add up to: Mn +13.6 meV. In such a sum each counts as positive where it favours this order. In the model, parallel spins lie 7.8 meV per spin above this order, with the structure held.", "In the model this order is stable against every small turn, so no spiral, canting or other order lies lower.", "In one direction its order has next to no stiffness, since its layers or chains are hardly coupled or since couplings cancel, and a lone layer or chain of such spins never quite orders. So the Monte Carlo's figure is only an estimate: the temperature at which the order spreads across the finite sample that was simulated, or across one of its layers. Whether and where the real crystal orders would depend on its anisotropy and on quantum fluctuations, which are left out.", "The magnons are from linear spin-wave theory without anisotropy. The long waves' speed in the slowest direction couldn't be settled."]}, "run_times": {"this_property": ["r²SCAN+rVV10 single point, 14 runs (spin-polarised): from 11 s (28 atoms, 30 k-points) to 28 s (56 atoms, 20 k-points) on 16 vCPUs (AMD EPYC), summing to 4.2 min.", "UppASD, classical Heisenberg Monte Carlo temperature scan with the model's ground state and spin waves (4 spins and 24 couplings per cell, supercells of some thousands of spins): 37 s on 16 vCPUs (AMD EPYC).", "Together these used 77 vCPU-minutes."]}}